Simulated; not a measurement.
{"formula": "NiCoO3", "space_group": "P-1", "property": "relaxed structure and formation energy", "method": {"name": "r²SCAN+U (U = 2.4 eV on Ni and 2.3 eV on Co)", "program": "dft", "known_error": "On oxides and halides with a U in our tests, it missed measured formation enthalpies by 0.03 eV per atom and volumes by 1% on average. Its competing phases and elements may have used any of our builds. Put on one zero, their energies agreed within 0.13 meV per atom in nine of ten, but about one magnetic run in fifty ended in another state."}, "notes": ["A learned potential took the relaxation's first steps, and DFT finished it. No distortion of lower symmetry was looked for, except any that an order of spins or orbitals brings, so the crystal may be unstable against one.", "The hull is built from a list of measured and predicted phases of these elements, in the same method. Most of those were relaxed by a learned potential and then loosely by DFT, which in a few left the potential's cell as it was.", "The energies of the metals with a U, and of O₂, F₂ and Cl₂, each have a shift that is fitted to measured formation enthalpies.", "A label such as O1 counts that element's sites, in the structure's order.", "The formation energy is relative to Ni's fitted energy, Co's fitted energy and O₂'s fitted energy.", "The relaxed crystal is itself among the listed phases, one from the Materials Project.", "Its gap is called direct or indirect in the zone of the magnetic cell, which is twice as large as the crystal's primitive cell and folds its bands.", "In our tests on oxides, the gap in r²SCAN with a U missed measured ones by 0.5 eV on average, and was about as often too wide as too narrow.", "r²SCAN+U can choose the wrong magnetic order, or give one to a crystal that really has none.", "With a U, an order of the d orbitals can distort a crystal far more than it really does."], "caution": "Some of these results are doubtful; see the notes after them.", "values": {"formation_energy_eV_per_atom": -1.045, "energy_above_hull_meV_per_atom": 65, "band_gap_eV": 1.0, "gap_is_direct": false, "least_direct_gap_eV": 1.07, "density_g_per_cm3": 6.02, "volume_Å3_per_atom": 9.14, "magnetic_order": "antiferromagnetic", "kind_of_order_is_decided_in_this_method": true, "net_moment_μB_per_formula_unit": 0.0, "dimensions_of_bonding": 3, "is_polar": false, "nearest_neighbours_Å": {"Co–O": 1.82, "Ni–O": 1.97}, "neighbours": {"Ni": "6 O at 1.97 to 2.13 Å [NiO₆ octahedron, angles 74 to 102°]", "Co": "6 O at 1.82 to 1.91 Å [CoO₆ octahedron, angles 82 to 98°]", "O1": "2 Co at 1.82 and 1.90 Å and 2 Ni at 1.98 and 2.13 Å", "O2": "2 Co at 1.84 and 1.91 Å and 2 Ni at 1.98 and 2.10 Å", "O3": "2 Co at 1.87 and 1.90 Å and 2 Ni at 1.97 and 2.09 Å"}, "shortest_distances_of_other_pairs_Å": {"Ni–Co": 2.66, "Co–Co": 2.77, "Ni–Ni": 2.86}, "lowest_mixture_of_other_formulas": [{"formula": "Co3O4", "space_group": "Fd-3m", "share_of_atoms": 0.467, "formation_energy_eV_per_atom": -1.309, "structure_is_from": "the Materials Project"}, {"formula": "Ni7O8", "space_group": "Fm-3m", "share_of_atoms": 0.429, "formation_energy_eV_per_atom": -1.166, "structure_is_from": "our own calculations"}, {"formula": "O2", "share_of_atoms": 0.105}], "energy_above_that_mixture_meV_per_atom": 65}, "structure": {"cell": {"a": 4.832, "b": 4.834, "c": 5.256, "alpha": 116.68, "beta": 90.55, "gamma": 119.34}, "sites": [["Ni", "2i", 0.1451, 0.2887, 0.4329], ["Co", "2i", 0.3362, 0.6853, 0.0255], ["O", "2i", 0.0633, 0.7866, 0.231], ["O", "2i", 0.2759, 0.8204, 0.7637], ["O", "2i", 0.4497, 0.5079, 0.2329]], "relaxed_in": "r²SCAN+U (U = 2.4 eV on Ni and 2.3 eV on Co)", "before_relaxation": {"source": "a calculated one from the Materials Project", "space_group": "R-3", "cell": {"a": 4.806, "c": 13.104}, "sites": [["Ni", "6c", 0, 0, 0.1477], ["Co", "6c", 0, 0, 0.3454], ["O", "18f", 0.0099, 0.309, 0.2528]]}}, "notes_on_the_results": {"notes": ["The crystal's relaxation began in space group R-3 with 10 atoms in the primitive cell, and didn't keep that symmetry.", "Through its 6 O, Ni shares a face with 1 Co, edges with 3 Ni, and corners with 9 Co. Through its 6 O, Co shares a face with 1 Ni, edges with 3 Co, and corners with 9 Ni.", "Another structure of this formula, one from the Materials Project in space group R-3, lies 2 meV per atom below the crystal, which counts as a tie, and its volume is about 3% smaller.", "Against the structure on which the magnetic orders were first compared, the lowest one's relaxation strains the crystal by up to 1.5% and shifts atoms by up to 0.04 Å.", "Occupations of the d shells' natural orbitals, out of 1 for each spin, with U = 2.3 eV on Co and 2.4 eV on Ni: Ni, majority 0.99 × 3, 0.98, 0.97 and minority 0.99 × 2, 0.98, 0.17, 0.16; Co, majority 1.00, 0.99 × 2, 0.54, 0.51 and minority 0.99 × 2, 0.49, 0.34, 0.26.", "The electrons with a U may settle in several states, and this is the lowest that a search found in this cell. The orbitals with a U have less symmetry than the starting structure, and the atoms were free to follow."]}, "run_times": {"relaxation_and_ground_state": ["r²SCAN+U single point, 63 runs: from 4 s (10 atoms, 100 k-points, spin-polarised) to 3.9 min (20 atoms, 256 k-points, spin-polarised) on 4 vCPUs, summing to 30 min.", "r²SCAN+U single point, 21 runs (spin-polarised, light settings): from 7 s (20 atoms, 72 k-points) to 2.8 min (20 atoms, 105 k-points) on 16 vCPUs, summing to 9.2 min.", "r²SCAN+U single point, 2 runs (spin-polarised): 3 s (10 atoms, 120 k-points) and 4 s (20 atoms, 224 k-points) on one H100 GPU.", "r²SCAN+U search for the lowest filling of the orbitals, 4 runs (spin-polarised, light settings): from 28 s to 96 s (both of those: 10 atoms, 3×3×3 k-mesh) on 4 vCPUs, summing to 4.9 min.", "r²SCAN+U relaxation, 7 runs: from 7 s (10 atoms, 6×6×6 k-mesh, spin-polarised, 2 steps) to 68 s (20 atoms, 60 k-points, spin-polarised, 7 steps) on 4 vCPUs, summing to 3.9 min.", "r²SCAN+U relaxation, 8 runs (spin-polarised): from 26 s (20 atoms, 60 k-points, 11 steps) to 3.6 min (10 atoms, 432 k-points, 15 steps) on 16 vCPUs (AMD EPYC), summing to 11 min.", "r²SCAN+U relaxation (10 atoms, 448 k-points, spin-polarised, 7 steps): 9 s on one H100 GPU.", "r²SCAN+U single point (10 atoms, 98 k-points, spin-polarised): 3.7 min on 4 vCPUs (AMD EPYC 9R45).", "r²SCAN+U single point with band energies (20 atoms, 256 k-points, bands at 193 k-points, spin-polarised): 58 s on 16 vCPUs (Intel Xeon).", "r²SCAN+U single point with band energies (20 atoms, 256 k-points, bands at 107 k-points, spin-polarised): 4 s on one H100 GPU.", "r²SCAN+U single point with band energies (20 atoms, 256 k-points, bands at 75 k-points, spin-polarised): 65 s on 4 vCPUs (Intel Xeon 6975P-C).", "Together these used 8.5 vCPU-hours and 21 s of an H100."]}}